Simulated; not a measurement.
{"formula": "Fe2VAl", "space_group": "Fm-3m", "property": "Mössbauer parameters", "of": {"nucleus": "57Fe"}, "method": {"name": "r²SCAN", "program": "dft", "known_error": "In our tests its isomer shifts missed 37 measured ones by 0.07 mm/s on average, and its splittings were typically a quarter off, but far more in FeSi, FeP and FeSe and where d orbitals are nearly degenerate."}, "notes": ["The parameters are for atoms at rest.", "The isomer shift is against α-iron, at room temperature, from the density at the nucleus by a straight line that is fitted to measured shifts.", "The remaining notes are on the crystal's structure and ground state.", "In an intermetallic compound, boride, carbide or silicide of a transition metal, the gap in r²SCAN can be too wide as well as too narrow."], "structure": {"cell": {"a": 5.657}, "sites": [["Fe", "8c", 0.25, 0.25, 0.25], ["V", "4a", 0, 0, 0], ["Al", "4b", 0.5, 0.5, 0.5]], "relaxed_in": "r²SCAN", "starting_structure": "a calculated one from the Materials Project"}, "values": {"sites": {"Fe": {"isomer_shift_mm_per_s": -0.05, "quadrupole_splitting_mm_per_s": 0}}}, "measured": ["The measured isomer shift of its Fe atoms is 0.058 mm/s, against α-iron, at room temperature, by Mössbauer spectroscopy, on a polycrystal (Lue et al., arXiv:cond-mat/0211416, 2002)."], "ground_state": {"method": "r²SCAN", "program": "dft", "energy_above_hull_meV_per_atom": 0, "magnetic_order": "none"}, "notes_on_the_results": {"notes": ["By Löwdin's projections, Fe's d orbitals hold 7.04 electrons. These counts move charge from anions to cations, so they compare only between sites with like neighbours, and to about 0.03 electron."]}, "run_times": {"this_property": ["r²SCAN single point with electric field gradients (4 atoms, 9×9×9 k-mesh): 1 s on 4 vCPUs (AMD EPYC).", "r²SCAN single point (4 atoms, 9×9×9 k-mesh): 2 s on 4 vCPUs (AMD EPYC).", "Together these used 12 vCPU-seconds."]}}